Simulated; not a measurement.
{"formula": "BaBi2O4", "space_group": "C2/m", "property": "vacancy", "of": {"defect": "Bi vacancy", "site": ["Bi", "4i", 0.4296, 0, 0.736], "charge": 0}, "method": {"name": "r²SCAN+rVV10 supercell, relaxed in a fixed cell", "program": "dft", "known_error": "In 25 pure metals the vacancy's energy was 0.3 eV from the measured one on average and up to 1.1 eV off, and five vacancies other than O's in compounds with a gap were 0.2 to 1.1 eV too low; no alloy or metallic compound was checked, and of magnetic compounds only two oxides, whose O vacancies were 0.3 and 0.9 eV too high."}, "notes": ["It is in a supercell of 84 atoms that repeats every 12.2 Å.", "In the compound the chemical potential of Bi is at most its element's, and wherever it is lower, the vacancy costs less by as much.", "Only the neutral defect was calculated, though in a crystal with a gap a charged one may cost less.", "An element's sites are numbered in the order in which the structure lists them.", "The values leave out spin–orbit coupling.", "The remaining notes are on the crystal's structure and ground state.", "Without spin–orbit coupling, a wide gap in r²SCAN+rVV10 of an oxide of Bi is typically within about 10% of the measured edge of absorption.", "With spin–orbit coupling a gap in r²SCAN+rVV10 is usually too narrow, so it needn't be nearer the real one than the gap without."], "caution": "The crystal's structure or ground state is in some doubt; see the notes after the results.", "values": {"formation_energy_with_its_atom_put_in_its_element_eV": 5.05, "the_same_with_no_atom_moved_eV": 7.75, "element_as": "rhombohedral Bi (space group R-3m)", "change_of_net_moment_muB": 1.0}, "structure": {"cell": {"a": 19.614, "b": 4.425, "c": 6.076, "beta": 91.65}, "sites": [["Ba", "4i", 0.232, 0, 0.2672], ["Bi", "4i", 0.0993, 0, 0.8142], ["Bi", "4i", 0.4296, 0, 0.736], ["O", "4i", 0.0843, 0, 0.165], ["O", "4i", 0.2022, 0, 0.8403], ["O", "4i", 0.3367, 0, 0.5785], ["O", "4i", 0.4033, 0, 0.0739]], "relaxed_in": "r²SCAN+rVV10", "starting_structure": "a calculated one, made by putting other elements into a structure from the Materials Project or the Crystallography Open Database and relaxing it with the learned potential PET-OMat"}, "ground_state": {"method": "r²SCAN+rVV10", "program": "dft", "energy_above_hull_meV_per_atom": 0, "magnetic_order": "none"}, "notes_on_the_results": {"notes": ["Of the sites that DFT relaxed, the cheapest is Bi2.", "Relaxing moves the nearest atoms: 4 O by between 0.72 Å inwards and 0.10 Å outwards. That counts only the distance from the site, and the whole move is up to 2.16 Å. The distances that shorten by 0.4 Å or more, to under 3.6 Å, are 1 O–O from 3.10 to 1.33 Å, 1 Ba–O from 3.99 to 2.93 Å, 1 Ba–O from 3.55 to 3.13 Å, 1 Ba–O from 3.99 to 3.28 Å, 1 Bi–O from 3.95 to 2.68 Å, 1 Bi–O from 3.51 to 2.84 Å and 4 more, which may include new bonds. One further O atom moves by 1.2 Å.", "The crystal's gap in r²SCAN+rVV10 is 3.05 eV, and the vacancy leaves 1.0 electrons in it, about 0.4 eV above the valence band, and 1.0 electrons in it, about 0.9 eV above the valence band, and 1.0 empty states in it, about 1.9 eV above the valence band.", "A learned potential (PET-OMat) gave DFT its first guesses. It also pushed the atoms around this vacancy to look for other minima, and the lowest that it reached in that way led DFT to a higher form. 12 further starting structures for DFT had a new bond between two of the vacancy's anions, or one anion moved into the empty site. One of the first kind gave the lowest form. Also relaxed: Bi2 from a pushed guess, 0.04 eV higher (its largest move is O's 1.82 Å, its shortest new contact is O–O at 1.31 Å and its highest filled level lies about 0.4 eV above the valence band); Bi2 from a starting structure with an anion in the empty site, 0.11 eV higher (its largest move is O's 2.11 Å, its shortest new contact is O–O at 1.33 Å and its highest filled level lies about 0.9 eV above the valence band); Bi1 from a starting structure with bonded anions, 0.29 eV higher (its largest move is O's 1.40 Å and its shortest new contact is O–O at 1.31 Å); Bi1 from a starting structure with an anion in the empty site, 0.48 eV higher; Bi1 from a pushed guess, 0.77 eV higher; Bi2 from the undistorted crystal, 0.90 eV higher; Bi2 from a starting structure with bonded anions, 0.91 eV higher; Bi1 from the undistorted crystal, 1.03 eV higher; Bi1 from a starting structure with bonded anions, 1.62 eV higher.", "The remaining notes are on the crystal's structure and ground state.", "The crystal's relaxation moved far from the starting structure."]}, "run_times": {"this_property": ["The learned potential PET-OMat, relaxations of a supercell with a vacancy (83 atoms, 2 defect positions): 94 s on 16 vCPUs (Intel Xeon).", "r²SCAN+rVV10 relaxation in a fixed cell, 33 runs (6 k-points): from 62 s (83 atoms, 8 steps) to 3.5 min (83 atoms, 29 steps) on 16 vCPUs (AMD EPYC), summing to 64 min.", "r²SCAN+rVV10 single point, 36 runs (83 atoms, spin-polarised): from 39 s (6 k-points) to 2.0 min (12 k-points) on 16 vCPUs (AMD EPYC), summing to 39 min.", "r²SCAN+rVV10 single point, 2 runs (14 atoms): 9 s (72 k-points) and 15 s (36 k-points) on 4 vCPUs (AMD EPYC).", "Together these used 28 vCPU-hours.", "Its runs, timed or not, include those on the perfect crystal, but not any shared ones behind its element's energy."]}}